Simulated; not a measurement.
{"formula": "Sr3Al2SbO9", "space_group": "P-3m1", "property": "Bader charges", "method": {"name": "r²SCAN, with Bader's analysis of the density", "program": "our DFT code", "known_error": "In our tests on over 100 crystals, our DFT code's and VASP's mean charges of an element differed by 0.01 e in the median, and by about 0.3 e at most, in perchlorates, where our DFT code's match a calculation with all the electrons."}, "notes": ["A Bader charge is not an oxidation state: in a salt it's usually smaller, and in an alloy it also counts how the atoms share the space.", "Our own script averages the atoms' charges, and gives any maximum of the density on a bond between two like atoms of a non-metal or metalloid to those atoms.", "Electrons between the atoms, as in an electride, count as an atom's unless the density has a maximum there.", "The values leave out spin–orbit coupling.", "The remaining notes are on the crystal's structure and ground state.", "r²SCAN can give a metal moments that are too large, or that the real one lacks, and can choose the wrong order."], "caution": "The crystal's structure or ground state is in some doubt; see the notes after the results.", "structure": {"cell": {"a": 5.449, "c": 6.714}, "sites": [["Sr", "1a", 0, 0, 0], ["Sr", "2d", "1/3", "2/3", 0.3251], ["Al", "2d", "1/3", "2/3", 0.84], ["Sb", "1b", 0, 0, 0.5], ["O", "3e", 0.5, 0, 0], ["O", "6i", 0.1693, 0.8307, 0.6702]], "relaxed_in": "r²SCAN", "starting_structure": "a calculated one from the Alexandria database"}, "values": {"mean_charges_e": {"Sr": 1.62, "Al": 2.6, "Sb": 3.12, "O": -1.46}, "mean_basin_volumes_Å3": {"Sr": 15.0, "Al": 3.2, "Sb": 8.2, "O": 12.6}}, "ground_state": {"method": "r²SCAN", "program": "our DFT code", "energy_above_hull_meV_per_atom": 37, "magnetic_order": "antiferromagnetic", "kind_of_order_is_decided_in_this_method": false}, "notes_on_the_results": {"notes": ["The remaining notes are on the crystal's structure and ground state.", "The magnetic order is undecided, since the lowest states are too close to rank with confidence.", "The ground state's Fermi level lies about 0.3 eV below a gap of about 3.6 eV, with 2 holes between them for every 30 atoms. The crystal's carriers and moments are those of holes in its anions' p bands. A functional without exact exchange spreads such holes too far, and so can a hybrid on the same symmetric structure. A real crystal would probably trap them, on single anions or in bonds between two, and not be a magnetic metal."]}, "run_times": {"this_property": ["Our DFT code, r²SCAN single point with Bader charges (30 atoms, 243 k-points, spin-polarised): 26 s on 16 vCPUs (AMD EPYC)."]}}